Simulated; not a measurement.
{"pair": "Mg–Mo", "atomic_numbers": [12, 42], "series": ["Short-range repulsion between Mg and another atom", "Short-range repulsion between Mo and another atom"], "about": "The energy of two neutral atoms as they're pushed together, over that of the separate atoms in the same method. It sets how an ion scatters and slows in plasma etching, sputtering and implantation. Each value is that of the lowest electronic state found with the nuclei at rest. A real collision can be too fast to stay in that state, and can eject electrons, and in a solid the neighbours change the last few eV.", "method": "All-electron calculations in PySCF, spin-unrestricted, with scalar relativity (spin-free X2C), Gaussian nuclei, density fitting and no spin–orbit coupling. The basis is Dyall's uncontracted all-electron triple-zeta one, to which we added even-tempered diffuse functions, and d and f functions in its gaps. It has no counterpoise correction. Of the functionals, r²SCAN is the main one, and only ωB97M-V has a term for dispersion.", "search": "At each distance r²SCAN searched the spins and the numbers of filled σ, π, δ and φ orbitals, in the like double-zeta basis, with real orbitals and the symmetry C2v. It moved one electron at a time, tried the neighbouring distances' configurations and orbitals, and tried opposite spins on the two atoms. The other methods ranked up to twelve of its configurations within 2 eV of its lowest, in that basis. Its own lowest few and each of theirs were then run in the triple-zeta basis, where each method gives its lowest. They all start from r²SCAN's orbitals, so they can miss a state that it puts higher or lacks, as where Hartree–Fock would part the two spins further, or slide into another of the same symmetry. No solution's stability was tested, so one may be a saddle point, and too high. For each free atom, up to eight within 2 eV were run in every method. A d-block atom was also run from every high-spin filling of its s and d orbitals, and of their hybrids. Under about 100 eV, Hartree–Fock then made a like search of its own for the pair, and gives the lower of its two results. MP2 and CCSD(T) weren't run on that search's states.", "correlated_methods": "CCSD(T) is unrestricted MP2 in the triple-zeta basis, plus the difference between CCSD(T) and MP2 in the double-zeta one, without its highest empty orbitals. For the pair it's the lowest over the configurations that are lowest in r²SCAN, ωB97M-V or MP2. A run with an amplitude over 0.6 has broken down, and isn't counted, for the pair or for an atom. CCSD(T) also needs the same Hartree–Fock determinant in both bases. So under 100 eV it isn't given where a jump in the difference between their MP2 correlation energies suggests otherwise, as at about 0.2% of points. MP2 and CCSD(T) correlate the outer 34 of the 54 electrons, and are given only at distances where a gap still lies between those and the rest. In MP2 tests of four heavy pairs that freeze shallow shells, that raised the repulsion by up to 4% at 20 to 110 eV, and by up to 16% at a few eV.", "formulas": "ZBL, Kr–C and Molière aren't calculations of this pair. They're the general screened Coulomb formulas that simulators of sputtering and implantation use, with the last two on Firsov's screening length, as in SDTrimSP's manual (Mutzke et al., report IPP 2019-02).", "numerical_checks": "A sample of 89 pairs was searched again, about twice as widely. Atoms with open d shells are the hardest to search, and there is one such atom in 39 of those pairs, and two in 14. Of the sample's 1845 distances, the second search was over 0.05 eV lower at 5 (at worst by 0.08 eV, for Mg–La at 2.2 Å, or 4% of its energy of 2.11 eV), and the first at 4 (at worst by 0.12 eV, for Br–Zr at 2 Å, or 7.1% of its energy of -1.67 eV). At 24 test geometries of 12 pairs, a much finer grid, exact integrals on the same density, and dropping fewer nearly dependent functions each moved r²SCAN's repulsion by at most 0.004 eV, and at most 0.7%.", "lab_check": "This sort of pair hasn't been checked against measurements, which we have only for pairs of noble gases. Pairs of noble gases missed our check against 26 curves of 14 pairs, which were fitted to the scattering of fast beams between 1954 and 1974, and mostly come from one review (Leonas, Sov. Phys. Usp. 15, 266 (1973)). At the middles of those curves, from 0.4 to 78 eV, r²SCAN's closest approach is off by a mean 5.4% (the mark was 5%, the signed mean is +3.7% and the worst 13%), CCSD(T)'s by 5.4% and the ZBL formula's by 9.7%. In its changes between pairs, of a mean 0.61 Å, r²SCAN is off by 21% (the mark was a third), with the right sign in 219 of the 222 over 0.1 Å.", "doubts": ["Some of these results are doubtful; see the notes after them."], "free_atoms_in_r²SCAN": {"Mg": {"spin": 0, "highest_filled_level_eV": -4.82}, "Mo": {"spin": 6, "highest_filled_level_eV": -4.82}}, "energies_eV": [{"distance_Å": 0.2, "r²SCAN": 9410.4, "LDA": 9393.2, "PBE0": 9407.9, "ωB97M-V": 9411.7, "Hartree–Fock": 9423.4, "ZBL": 9242.6, "Kr–C": 9169.5, "Molière": 8892.0}, {"distance_Å": 0.25, "r²SCAN": 5796.0, "LDA": 5782.0, "PBE0": 5793.8, "ωB97M-V": 5796.6, "Hartree–Fock": 5807.4, "MP2": 5798.0, "CCSD(T)": 5799.7, "ZBL": 5726.0, "Kr–C": 5734.7, "Molière": 5672.5}, {"distance_Å": 0.3, "r²SCAN": 3774.5, "LDA": 3762.7, "PBE0": 3772.8, "ωB97M-V": 3775.1, "Hartree–Fock": 3783.9, "MP2": 3775.4, "CCSD(T)": 3776.8, "ZBL": 3752.8, "Kr–C": 3794.8, "Molière": 3863.5}, {"distance_Å": 0.35, "r²SCAN": 2592.3, "LDA": 2581.6, "PBE0": 2590.8, "ωB97M-V": 2592.8, "Hartree–Fock": 2601.1, "MP2": 2592.9, "CCSD(T)": 2594.2, "ZBL": 2564.3, "Kr–C": 2613.2, "Molière": 2754.9}, {"distance_Å": 0.4, "r²SCAN": 1861.4, "LDA": 1851.7, "PBE0": 1860.1, "ωB97M-V": 1861.8, "Hartree–Fock": 1870.3, "MP2": 1861.9, "CCSD(T)": 1863.3, "ZBL": 1810.3, "Kr–C": 1854.7, "Molière": 2029.9}, {"distance_Å": 0.45, "r²SCAN": 1370.7, "LDA": 1362.3, "PBE0": 1369.7, "ωB97M-V": 1371.0, "Hartree–Fock": 1378.3, "MP2": 1370.8, "CCSD(T)": 1372.1, "ZBL": 1312.0, "Kr–C": 1348.5, "Molière": 1532.0}, {"distance_Å": 0.5, "r²SCAN": 1007.7, "LDA": 1001.2, "PBE0": 1006.7, "ωB97M-V": 1007.9, "Hartree–Fock": 1012.1, "MP2": 1007.4, "CCSD(T)": 1007.7, "ZBL": 971.7, "Kr–C": 1000.0, "Molière": 1177.1}, {"distance_Å": 0.6, "r²SCAN": 558.2, "LDA": 553.4, "PBE0": 557.5, "ωB97M-V": 558.1, "Hartree–Fock": 560.9, "MP2": 557.5, "CCSD(T)": 557.6, "ZBL": 560.9, "Kr–C": 577.1, "Molière": 721.7}, {"distance_Å": 0.7, "r²SCAN": 334.6, "LDA": 330.5, "PBE0": 334.0, "ωB97M-V": 334.3, "Hartree–Fock": 336.9, "MP2": 334.0, "CCSD(T)": 333.9, "ZBL": 341.1, "Kr–C": 350.3, "Molière": 458.0}, {"distance_Å": 0.8, "r²SCAN": 215.8, "LDA": 212.1, "PBE0": 215.5, "ωB97M-V": 215.7, "Hartree–Fock": 219.2, "MP2": 216.0, "CCSD(T)": 215.8, "ZBL": 215.5, "Kr–C": 221.0, "Molière": 297.5}, {"distance_Å": 0.9, "r²SCAN": 144.1, "LDA": 140.6, "PBE0": 143.7, "ωB97M-V": 143.9, "Hartree–Fock": 148.4, "MP2": 143.9, "CCSD(T)": 144.1, "ZBL": 140.3, "Kr–C": 143.6, "Molière": 196.5}, {"distance_Å": 1.0, "r²SCAN": 97.35, "LDA": 94.16, "PBE0": 96.99, "ωB97M-V": 97.08, "Hartree–Fock": 101.6, "MP2": 97.11, "CCSD(T)": 97.31, "ZBL": 93.58, "Kr–C": 95.54, "Molière": 131.5}, {"distance_Å": 1.1, "r²SCAN": 65.7, "LDA": 63.11, "PBE0": 65.53, "ωB97M-V": 65.55, "Hartree–Fock": 69.59, "MP2": 65.72, "CCSD(T)": 65.82, "ZBL": 63.68, "Kr–C": 64.69, "Molière": 88.89}, {"distance_Å": 1.2, "r²SCAN": 43.67, "LDA": 41.3, "PBE0": 43.46, "ωB97M-V": 43.35, "Hartree–Fock": 47.08, "MP2": 43.61, "CCSD(T)": 43.64, "ZBL": 44.1, "Kr–C": 44.42, "Molière": 60.59}, {"distance_Å": 1.3, "r²SCAN": 29.19, "LDA": 27.15, "PBE0": 29.06, "ωB97M-V": 28.89, "Hartree–Fock": 32.33, "MP2": 29.13, "CCSD(T)": 29.14, "ZBL": 31.03, "Kr–C": 30.85, "Molière": 41.6}, {"distance_Å": 1.4, "r²SCAN": 19.94, "LDA": 18.18, "PBE0": 19.88, "ωB97M-V": 19.68, "Hartree–Fock": 22.89, "MP2": 19.91, "CCSD(T)": 19.9, "ZBL": 22.15, "Kr–C": 21.61, "Molière": 28.72}, {"distance_Å": 1.5, "r²SCAN": 14.07, "LDA": 12.54, "PBE0": 14.06, "ωB97M-V": 13.83, "Hartree–Fock": 16.77, "MP2": 14.05, "CCSD(T)": 14.03, "ZBL": 16.02, "Kr–C": 15.25, "Molière": 19.94}, {"distance_Å": 1.6, "r²SCAN": 10.09, "LDA": 8.946, "PBE0": 10.17, "ωB97M-V": 10.08, "Hartree–Fock": 12.14, "MP2": 10.29, "CCSD(T)": 10.27, "ZBL": 11.73, "Kr–C": 10.83, "Molière": 13.9}, {"distance_Å": 1.8, "r²SCAN": 5.089, "LDA": 4.202, "PBE0": 5.196, "ωB97M-V": 5.189, "Hartree–Fock": 6.588, "MP2": 5.563, "CCSD(T)": 5.385, "ZBL": 6.503, "Kr–C": 5.536, "Molière": 6.834}, {"distance_Å": 2.0, "r²SCAN": 2.659, "LDA": 1.872, "PBE0": 2.731, "ωB97M-V": 2.758, "Hartree–Fock": 3.646, "MP2": 2.676, "CCSD(T)": 2.642, "ZBL": 3.746, "Kr–C": 2.872, "Molière": 3.402}, {"distance_Å": 2.2, "r²SCAN": 1.023, "LDA": 0.47, "PBE0": 1.076, "ωB97M-V": 1.153, "Hartree–Fock": 2.002, "MP2": 1.038, "CCSD(T)": 1.044, "ZBL": 2.227, "Kr–C": 1.507, "Molière": 1.71}, {"distance_Å": 2.4, "r²SCAN": 0.129, "LDA": -0.32, "PBE0": 0.198, "ωB97M-V": 0.313, "Hartree–Fock": 1.055, "MP2": 0.196, "CCSD(T)": 0.208, "ZBL": 1.359, "Kr–C": 0.797, "Molière": 0.867}, {"distance_Å": 2.6, "r²SCAN": -0.307, "LDA": -0.661, "PBE0": -0.229, "ωB97M-V": -0.088, "Hartree–Fock": 0.519, "MP2": -0.179, "CCSD(T)": -0.181, "ZBL": 0.847, "Kr–C": 0.425, "Molière": 0.443}, {"distance_Å": 2.8, "r²SCAN": -0.478, "LDA": -0.757, "PBE0": -0.4, "ωB97M-V": -0.247, "Hartree–Fock": 0.229, "MP2": -0.314, "CCSD(T)": -0.328, "ZBL": 0.536, "Kr–C": 0.228, "Molière": 0.227}], "closest_approach": {"about": "The turning point of a head-on collision with that energy in the centre-of-mass frame, by interpolating each method's energies.", "values": [{"energy_eV": 1, "distance_Å": {"r²SCAN": 2.204, "LDA": 2.111, "PBE0": 2.213, "ωB97M-V": 2.228, "Hartree–Fock": 2.416, "MP2": 2.207, "CCSD(T)": 2.208, "ZBL": 2.529, "Kr–C": 2.329, "Molière": 2.358}, "formulas'_errors_in_%_of_r²SCAN's_distance": {"ZBL": 14.7, "Kr–C": 5.7, "Molière": 7.0}, "of_the_methods_but_Hartree–Fock": {"spread_in_%_of_r²SCAN's_distance": 5.3, "against_ZBL": "all stop the atoms closer together"}}, {"energy_eV": 3, "distance_Å": {"r²SCAN": 1.966, "LDA": 1.889, "PBE0": 1.974, "ωB97M-V": 1.976, "Hartree–Fock": 2.066, "MP2": 1.971, "CCSD(T)": 1.967, "ZBL": 2.084, "Kr–C": 1.987, "Molière": 2.036}, "formulas'_errors_in_%_of_r²SCAN's_distance": {"ZBL": 6.0, "Kr–C": 1.0, "Molière": 3.6}, "of_the_methods_but_Hartree–Fock": {"spread_in_%_of_r²SCAN's_distance": 4.4, "against_ZBL": "all stop the atoms closer together"}}, {"energy_eV": 10, "distance_Å": {"r²SCAN": 1.603, "LDA": 1.567, "PBE0": 1.605, "ωB97M-V": 1.602, "Hartree–Fock": 1.662, "MP2": 1.609, "CCSD(T)": 1.608, "ZBL": 1.653, "Kr–C": 1.623, "Molière": 1.692}, "formulas'_errors_in_%_of_r²SCAN's_distance": {"ZBL": 3.1, "Kr–C": 1.3, "Molière": 5.6}, "of_the_methods_but_Hartree–Fock": {"spread_in_%_of_r²SCAN's_distance": 2.6, "against_ZBL": "all stop the atoms closer together"}}, {"energy_eV": 30, "distance_Å": {"r²SCAN": 1.293, "LDA": 1.276, "PBE0": 1.292, "ωB97M-V": 1.29, "Hartree–Fock": 1.321, "MP2": 1.293, "CCSD(T)": 1.293, "ZBL": 1.31, "Kr–C": 1.308, "Molière": 1.388}, "formulas'_errors_in_%_of_r²SCAN's_distance": {"ZBL": 1.3, "Kr–C": 1.1, "Molière": 7.4}, "of_the_methods_but_Hartree–Fock": {"spread_in_%_of_r²SCAN's_distance": 1.3, "against_ZBL": "all stop the atoms closer together"}}, {"energy_eV": 100, "distance_Å": {"r²SCAN": 0.993, "LDA": 0.985, "PBE0": 0.992, "ωB97M-V": 0.992, "Hartree–Fock": 1.004, "MP2": 0.992, "CCSD(T)": 0.993, "ZBL": 0.983, "Kr–C": 0.989, "Molière": 1.07}, "formulas'_errors_in_%_of_r²SCAN's_distance": {"ZBL": -1.0, "Kr–C": -0.5, "Molière": 7.7}, "of_the_methods_but_Hartree–Fock": {"spread_in_%_of_r²SCAN's_distance": 0.8, "against_ZBL": "all stop the atoms farther apart"}}, {"energy_eV": 300, "distance_Å": {"r²SCAN": 0.724, "LDA": 0.721, "PBE0": 0.723, "ωB97M-V": 0.723, "Hartree–Fock": 0.726, "MP2": 0.723, "CCSD(T)": 0.723, "ZBL": 0.727, "Kr–C": 0.733, "Molière": 0.798}, "formulas'_errors_in_%_of_r²SCAN's_distance": {"ZBL": 0.5, "Kr–C": 1.3, "Molière": 10.3}, "of_the_methods_but_Hartree–Fock": {"spread_in_%_of_r²SCAN's_distance": 0.4, "against_ZBL": "all stop the atoms closer together"}}, {"energy_eV": 1000, "distance_Å": {"r²SCAN": 0.501, "LDA": 0.5, "PBE0": 0.501, "ωB97M-V": 0.501, "Hartree–Fock": 0.502, "MP2": 0.501, "CCSD(T)": 0.501, "ZBL": 0.4951, "Kr–C": 0.5, "Molière": 0.532}, "formulas'_errors_in_%_of_r²SCAN's_distance": {"ZBL": -1.2, "Kr–C": -0.2, "Molière": 6.2}, "of_the_methods_but_Hartree–Fock": {"spread_in_%_of_r²SCAN's_distance": 0.2, "against_ZBL": "all stop the atoms farther apart"}}, {"energy_eV": 3000, "distance_Å": {"r²SCAN": 0.3298, "LDA": 0.3293, "PBE0": 0.3297, "ωB97M-V": 0.3298, "Hartree–Fock": 0.3302, "MP2": 0.3298, "CCSD(T)": 0.3299, "ZBL": 0.3288, "Kr–C": 0.331, "Molière": 0.3369}, "formulas'_errors_in_%_of_r²SCAN's_distance": {"ZBL": -0.3, "Kr–C": 0.4, "Molière": 2.1}, "of_the_methods_but_Hartree–Fock": {"spread_in_%_of_r²SCAN's_distance": 0.2, "against_ZBL": "all stop the atoms farther apart"}}]}, "momentum_transfer_cross_section": {"about": "The classical scattering integral of 1 − cos θ over the impact area, at that energy in the centre-of-mass frame, by our own quadrature. A calculated curve counts only where it's positive, so the pair's attraction is left out. The nuclear stopping is the energy that the moving atom loses to one at rest, integrated over the impact area, and so is that area times half its loss in a head-on collision. It's for the elements' mean masses, and leaves out electronic stopping.", "values": [{"energy_eV": 100, "area_Å²": {"r²SCAN": 3.68, "LDA": 3.62, "PBE0": 3.68, "ωB97M-V": 3.67, "Hartree–Fock": 3.78, "MP2": 3.68, "CCSD(T)": 3.68, "ZBL": 3.63, "Kr–C": 3.67, "Molière": 4.24}, "formulas'_errors_in_%_of_r²SCAN's_area": {"ZBL": -1.4, "Kr–C": -0.3, "Molière": 15.2}, "nuclear_stopping": {"Mg on Mo": {"energy_in_the_laboratory_eV": 125, "eV_Å²": {"r²SCAN": 149.0, "ZBL": 147.0}}, "Mo on Mg": {"energy_in_the_laboratory_eV": 495, "eV_Å²": {"r²SCAN": 588.0, "ZBL": 580.0}}}}, {"energy_eV": 300, "area_Å²": {"r²SCAN": 2.08, "LDA": 2.06, "PBE0": 2.07, "ωB97M-V": 2.08, "Hartree–Fock": 2.1, "MP2": 2.08, "CCSD(T)": 2.08, "ZBL": 2.06, "Kr–C": 2.09, "Molière": 2.48}, "formulas'_errors_in_%_of_r²SCAN's_area": {"ZBL": -1.0, "Kr–C": 0.5, "Molière": 19.2}, "nuclear_stopping": {"Mg on Mo": {"energy_in_the_laboratory_eV": 376, "eV_Å²": {"r²SCAN": 252.0, "ZBL": 249.0}}, "Mo on Mg": {"energy_in_the_laboratory_eV": 1484, "eV_Å²": {"r²SCAN": 995.0, "ZBL": 985.0}}}}, {"energy_eV": 1000, "area_Å²": {"r²SCAN": 1.0, "LDA": 1.0, "PBE0": 1.0, "ωB97M-V": 1.0, "Hartree–Fock": 1.01, "MP2": 1.0, "CCSD(T)": 1.0, "ZBL": 1.0, "Kr–C": 1.02, "Molière": 1.19}, "formulas'_errors_in_%_of_r²SCAN's_area": {"ZBL": -0.5, "Kr–C": 1.4, "Molière": 18.3}, "nuclear_stopping": {"Mg on Mo": {"energy_in_the_laboratory_eV": 1253, "eV_Å²": {"r²SCAN": 406.0, "ZBL": 404.0}}, "Mo on Mg": {"energy_in_the_laboratory_eV": 4948, "eV_Å²": {"r²SCAN": 1600.0, "ZBL": 1600.0}}}}, {"energy_eV": 3000, "area_Å²": {"r²SCAN": 0.474, "LDA": 0.473, "PBE0": 0.474, "ωB97M-V": 0.474, "Hartree–Fock": 0.476, "MP2": 0.474, "CCSD(T)": 0.475, "ZBL": 0.466, "Kr–C": 0.474, "Molière": 0.516}, "formulas'_errors_in_%_of_r²SCAN's_area": {"ZBL": -1.8, "Kr–C": 0.0, "Molière": 8.7}, "nuclear_stopping": {"Mg on Mo": {"energy_in_the_laboratory_eV": 3760, "eV_Å²": {"r²SCAN": 575.0, "ZBL": 565.0}}, "Mo on Mg": {"energy_in_the_laboratory_eV": 14843, "eV_Å²": {"r²SCAN": 2270.0, "ZBL": 2230.0}}}}]}, "electronic_states": {"about": "In r²SCAN. The screening is the energy as a share of the bare nuclei's repulsion. The spin is the excess of electrons with one spin over those with the other, or 2S. Where S² is well over S(S + 1), the determinant mixes several spin states, and its spin needn't be the true ground state's. Other methods' spins are given where their lowest configuration's differs. A dipole is positive if the second atom's end is. The next configuration's energy is over the lowest's, and is given only where one that was run lies within 1 eV. It has to differ in its numbers of σ, π, δ or φ electrons, or of doubly filled orbitals.", "values": [{"distance_Å": 0.2, "screening": 0.259, "electrons": "23 σ, 23 π, 8 δ", "spin": 2, "S²": 2.25, "highest_filled_level_eV": -3.04, "dipole_D": -0.95, "spin_in_other_methods": {"Hartree–Fock": 4}, "next_configuration_eV": 0.72, "starts_tried": 15}, {"distance_Å": 0.25, "screening": 0.2, "electrons": "22 σ, 24 π, 8 δ", "spin": 0, "S²": 0.0, "highest_filled_level_eV": -3.09, "dipole_D": 1.21, "starts_tried": 10}, {"distance_Å": 0.3, "screening": 0.156, "electrons": "22 σ, 24 π, 8 δ", "spin": 0, "S²": 0.0, "highest_filled_level_eV": -3.6, "dipole_D": 2.02, "starts_tried": 10}, {"distance_Å": 0.35, "screening": 0.125, "electrons": "22 σ, 24 π, 8 δ", "spin": 0, "S²": 0.0, "highest_filled_level_eV": -3.54, "dipole_D": 3.21, "starts_tried": 10}, {"distance_Å": 0.4, "screening": 0.103, "electrons": "22 σ, 24 π, 8 δ", "spin": 0, "S²": 0.0, "highest_filled_level_eV": -3.28, "dipole_D": 4.36, "starts_tried": 12}, {"distance_Å": 0.45, "screening": 0.085, "electrons": "23 σ, 23 π, 8 δ", "spin": 2, "S²": 2.01, "highest_filled_level_eV": -3.87, "dipole_D": -0.94, "spin_in_other_methods": {"LDA": 0, "ωB97M-V": 0, "MP2": 0}, "next_configuration_eV": 0.07, "starts_tried": 16}, {"distance_Å": 0.5, "screening": 0.0694, "electrons": "24 σ, 22 π, 8 δ", "spin": 2, "S²": 2.36, "highest_filled_level_eV": -4.61, "dipole_D": 1.66, "next_configuration_eV": 0.84, "starts_tried": 15}, {"distance_Å": 0.6, "screening": 0.0462, "electrons": "24 σ, 22 π, 8 δ", "spin": 2, "S²": 2.28, "highest_filled_level_eV": -4.96, "dipole_D": 2.98, "starts_tried": 14}, {"distance_Å": 0.7, "screening": 0.0323, "electrons": "24 σ, 22 π, 8 δ", "spin": 2, "S²": 2.25, "highest_filled_level_eV": -4.63, "dipole_D": 3.02, "starts_tried": 14}, {"distance_Å": 0.8, "screening": 0.0238, "electrons": "24 σ, 22 π, 8 δ", "spin": 2, "S²": 2.02, "highest_filled_level_eV": -3.61, "dipole_D": 3.18, "next_configuration_eV": 0.78, "starts_tried": 19}, {"distance_Å": 0.9, "screening": 0.0179, "electrons": "24 σ, 22 π, 8 δ", "spin": 2, "S²": 2.03, "highest_filled_level_eV": -3.79, "dipole_D": 0.92, "starts_tried": 20}, {"distance_Å": 1.0, "screening": 0.0134, "electrons": "24 σ, 22 π, 8 δ", "spin": 2, "S²": 2.02, "highest_filled_level_eV": -3.77, "dipole_D": 0.62, "next_configuration_eV": 0.89, "starts_tried": 19}, {"distance_Å": 1.1, "screening": 0.00996, "electrons": "24 σ, 23 π, 7 δ", "spin": 2, "S²": 2.04, "highest_filled_level_eV": -3.31, "dipole_D": 0.36, "next_configuration_eV": 0.34, "starts_tried": 25}, {"distance_Å": 1.2, "screening": 0.00722, "electrons": "24 σ, 24 π, 6 δ", "spin": 2, "S²": 2.13, "highest_filled_level_eV": -3.66, "dipole_D": 0.47, "next_configuration_eV": 0.52, "starts_tried": 17}, {"distance_Å": 1.3, "screening": 0.00523, "electrons": "24 σ, 24 π, 6 δ", "spin": 2, "S²": 2.17, "highest_filled_level_eV": -3.93, "dipole_D": 0.73, "next_configuration_eV": 0.9, "starts_tried": 22}, {"distance_Å": 1.4, "screening": 0.00385, "electrons": "24 σ, 24 π, 6 δ", "spin": 2, "S²": 2.23, "highest_filled_level_eV": -4.1, "dipole_D": 0.92, "next_configuration_eV": 0.93, "starts_tried": 22}, {"distance_Å": 1.5, "screening": 0.00291, "electrons": "24 σ, 24 π, 6 δ", "spin": 2, "S²": 2.29, "highest_filled_level_eV": -4.19, "dipole_D": 1.02, "spin_in_other_methods": {"Hartree–Fock": 6}, "next_configuration_eV": 0.36, "starts_tried": 22}, {"distance_Å": 1.6, "screening": 0.00222, "electrons": "25 σ, 23 π, 6 δ", "spin": 4, "S²": 6.19, "highest_filled_level_eV": -3.78, "dipole_D": 0.89, "spin_in_other_methods": {"LDA": 2, "ωB97M-V": 2, "Hartree–Fock": 6, "MP2": 2, "CCSD(T)": 2}, "next_configuration_eV": 0.22, "starts_tried": 21}, {"distance_Å": 1.8, "screening": 0.00126, "electrons": "25 σ, 23 π, 6 δ", "spin": 4, "S²": 6.27, "highest_filled_level_eV": -3.38, "dipole_D": 0.99, "spin_in_other_methods": {"Hartree–Fock": 6, "MP2": 6}, "next_configuration_eV": 0.58, "starts_tried": 18}, {"distance_Å": 2.0, "screening": 0.000733, "electrons": "25 σ, 23 π, 6 δ", "spin": 4, "S²": 6.37, "highest_filled_level_eV": -3.03, "dipole_D": 0.81, "spin_in_other_methods": {"PBE0": 6, "ωB97M-V": 6, "Hartree–Fock": 6, "MP2": 6, "CCSD(T)": 6}, "next_configuration_eV": 0.03, "starts_tried": 22}, {"distance_Å": 2.2, "screening": 0.00031, "electrons": "26 σ, 22 π, 6 δ", "spin": 6, "S²": 12.02, "highest_filled_level_eV": -3.7, "dipole_D": 0.51, "next_configuration_eV": 0.47, "starts_tried": 17}, {"distance_Å": 2.4, "screening": 4.28e-05, "electrons": "26 σ, 22 π, 6 δ", "spin": 6, "S²": 12.02, "highest_filled_level_eV": -3.8, "dipole_D": 0.45, "next_configuration_eV": 0.87, "starts_tried": 18}, {"distance_Å": 2.6, "screening": -0.00011, "electrons": "26 σ, 22 π, 6 δ", "spin": 6, "S²": 12.03, "highest_filled_level_eV": -3.91, "dipole_D": 0.37, "starts_tried": 17}, {"distance_Å": 2.8, "screening": -0.000184, "electrons": "26 σ, 22 π, 6 δ", "spin": 6, "S²": 12.04, "highest_filled_level_eV": -4.01, "dipole_D": 0.28, "starts_tried": 18}]}, "convergence_with_the_basis": [{"distance_Å": 0.35, "r²SCAN_eV": {"double_zeta": 2612.8, "triple_zeta": 2592.3, "quadruple_zeta": 2590.0}, "triple_over_quadruple_in_%": 0.1}, {"distance_Å": 0.7, "r²SCAN_eV": {"double_zeta": 336.9, "triple_zeta": 334.6, "quadruple_zeta": 334.0}, "triple_over_quadruple_in_%": 0.2}, {"distance_Å": 1.3, "r²SCAN_eV": {"double_zeta": 29.38, "triple_zeta": 29.19, "quadruple_zeta": 29.14}, "triple_over_quadruple_in_%": 0.2}, {"distance_Å": 2.0, "r²SCAN_eV": {"double_zeta": 2.704, "triple_zeta": 2.659, "quadruple_zeta": 2.648}, "triple_over_quadruple_in_%": 0.4}], "against_VASP": {"about": "How close VASP's PAW files can come. These are other runs than those above: r²SCAN without spin and with Fermi smearing of 0.3 eV, for the pair and its atoms, so that both codes treat spin and occupations alike. The values are free energies. VASP had its PBE-made files, a cubic box of 11 Å and the stated cutoff. Its error is against PySCF with all electrons, and includes those of its frozen cores, its overlapping spheres, its cutoff and its box, and that of PySCF's basis. The box's reached 3.5% in tests with Cs, at 3 eV. VASP's error is given as a percentage only where the all-electron repulsion is over 3 eV. A null is a run that didn't converge or finish, as VASP's may not where its spheres overlap far.", "values": [{"distance_Å": 0.8, "all_electrons_eV": 212.0, "VASP_eV": {"Mg and Mo at 400 eV": 45.83, "Mg_pv and Mo_pv at 500 eV": 222.3, "Mg_sv_GW and Mo_sv_GW at 900 eV": 245.9}, "error_in_%": {"Mg and Mo at 400 eV": -78.4, "Mg_pv and Mo_pv at 500 eV": 4.9, "Mg_sv_GW and Mo_sv_GW at 900 eV": 16.0}}, {"distance_Å": 0.9, "all_electrons_eV": 140.7, "VASP_eV": {"Mg and Mo at 400 eV": 33.94, "Mg_pv and Mo_pv at 500 eV": 135.2, "Mg_sv_GW and Mo_sv_GW at 900 eV": 152.0}, "error_in_%": {"Mg and Mo at 400 eV": -75.9, "Mg_pv and Mo_pv at 500 eV": -3.9, "Mg_sv_GW and Mo_sv_GW at 900 eV": 8.0}}, {"distance_Å": 1.0, "all_electrons_eV": 94.03, "VASP_eV": {"Mg and Mo at 400 eV": 26.06, "Mg_pv and Mo_pv at 500 eV": 81.08, "Mg_sv_GW and Mo_sv_GW at 900 eV": 97.25}, "error_in_%": {"Mg and Mo at 400 eV": -72.3, "Mg_pv and Mo_pv at 500 eV": -13.8, "Mg_sv_GW and Mo_sv_GW at 900 eV": 3.4}}, {"distance_Å": 1.1, "all_electrons_eV": 62.05, "VASP_eV": {"Mg and Mo at 400 eV": 20.4, "Mg_pv and Mo_pv at 500 eV": 49.22, "Mg_sv_GW and Mo_sv_GW at 900 eV": 63.2}, "error_in_%": {"Mg and Mo at 400 eV": -67.1, "Mg_pv and Mo_pv at 500 eV": -20.7, "Mg_sv_GW and Mo_sv_GW at 900 eV": 1.9}}, {"distance_Å": 1.2, "all_electrons_eV": 40.18, "VASP_eV": {"Mg and Mo at 400 eV": 15.91, "Mg_pv and Mo_pv at 500 eV": 31.1, "Mg_sv_GW and Mo_sv_GW at 900 eV": 40.78}, "error_in_%": {"Mg and Mo at 400 eV": -60.4, "Mg_pv and Mo_pv at 500 eV": -22.6, "Mg_sv_GW and Mo_sv_GW at 900 eV": 1.5}}, {"distance_Å": 1.3, "all_electrons_eV": 25.82, "VASP_eV": {"Mg and Mo at 400 eV": 12.27, "Mg_pv and Mo_pv at 500 eV": 20.87, "Mg_sv_GW and Mo_sv_GW at 900 eV": 26.15}, "error_in_%": {"Mg and Mo at 400 eV": -52.5, "Mg_pv and Mo_pv at 500 eV": -19.2, "Mg_sv_GW and Mo_sv_GW at 900 eV": 1.3}}, {"distance_Å": 1.4, "all_electrons_eV": 16.63, "VASP_eV": {"Mg and Mo at 400 eV": 9.325, "Mg_pv and Mo_pv at 500 eV": 14.72, "Mg_sv_GW and Mo_sv_GW at 900 eV": 16.81}, "error_in_%": {"Mg and Mo at 400 eV": -43.9, "Mg_pv and Mo_pv at 500 eV": -11.5, "Mg_sv_GW and Mo_sv_GW at 900 eV": 1.1}}, {"distance_Å": 1.5, "all_electrons_eV": 10.78, "VASP_eV": {"Mg and Mo at 400 eV": 6.93, "Mg_pv and Mo_pv at 500 eV": 10.5, "Mg_sv_GW and Mo_sv_GW at 900 eV": 10.87}, "error_in_%": {"Mg and Mo at 400 eV": -35.7, "Mg_pv and Mo_pv at 500 eV": -2.6, "Mg_sv_GW and Mo_sv_GW at 900 eV": 0.9}}, {"distance_Å": 1.6, "all_electrons_eV": 6.965, "VASP_eV": {"Mg and Mo at 400 eV": 4.965, "Mg_pv and Mo_pv at 500 eV": 7.252, "Mg_sv_GW and Mo_sv_GW at 900 eV": 7.018}, "error_in_%": {"Mg and Mo at 400 eV": -28.7, "Mg_pv and Mo_pv at 500 eV": 4.1, "Mg_sv_GW and Mo_sv_GW at 900 eV": 0.8}}, {"distance_Å": 1.8, "all_electrons_eV": 2.527, "VASP_eV": {"Mg and Mo at 400 eV": 2.01, "Mg_pv and Mo_pv at 500 eV": 2.73, "Mg_sv_GW and Mo_sv_GW at 900 eV": 2.546}}, {"distance_Å": 2.0, "all_electrons_eV": 0.29, "VASP_eV": {"Mg and Mo at 400 eV": 0.171, "Mg_pv and Mo_pv at 500 eV": 0.35, "Mg_sv_GW and Mo_sv_GW at 900 eV": 0.299}}]}, "notes_on_the_results": {"doubts": ["At 0.8, 1.8 Å a coupled-cluster amplitude is over 0.25, so one determinant describes the pair poorly, and MP2 and CCSD(T) are less sure there."]}, "run_times": ["a free atom's levels in PySCF, in r²SCAN and then Hartree–Fock, to choose its frozen core, 2 runs (1 atoms): 2 to 10 s each on 16 vCPUs (AMD EPYC).", "all-electron runs of a free atom in PySCF: a search of its configurations in r²SCAN, and then LDA, PBE0, ωB97M-V, Hartree–Fock, MP2 and CCSD(T), 2 runs (1 atoms): 10 to 226 s each on 16 vCPUs (AMD EPYC).", "all-electron runs of the pair at each distance in PySCF: a search of its configurations in r²SCAN, and then LDA, PBE0, ωB97M-V, Hartree–Fock, MP2 and CCSD(T) (2 atoms): 4,071 s on 32 vCPUs (AMD EPYC).", "a search of the pair's configurations, in all-electron Hartree–Fock in PySCF (2 atoms): 1,029 s on 16 vCPUs (AMD EPYC).", "all-electron runs of a free atom in PySCF, from each high-spin filling of its s and d orbitals: r²SCAN, LDA, PBE0, ωB97M-V, Hartree–Fock, MP2 and CCSD(T) (1 atoms): 265 s on 16 vCPUs (Intel Xeon).", "all-electron r²SCAN single points without spin in PySCF, of the pair and its atoms (2 atoms): 80 s on 16 vCPUs (AMD EPYC)."]}